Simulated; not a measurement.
{"material": "amorphous Ti₀.₇Sn₀.₃O₂ on 4H-SiC", "family": "amorphous insulators on GaN and silicon carbide", "design": {"channel": "4H-SiC", "host": "Ti", "guest": "Sn", "share": 0.3, "nitrogen": 0}, "what": "one cell of amorphous Ti₀.₇Sn₀.₃O₂", "formula": "Sn11Ti25O72", "method": "Quenched from the melt with the learned potential PET-MAD, which also gave the vibrations, and relaxed with its cell in r²SCAN (our DFT code). The gap with vibrations is from one snapshot, so its difference from the gap at rest is noisy. A gap is at Γ. It passes over one filled level for every 20 anions, and up to as many empty ones that are spread over fewer than ten atoms. Our DFT code is version 0.2.0, and VASP is version 6.6.1, in our patched build r10. PET-MAD gives forces in two ways, as the gradient of its energy and by a quicker direct prediction, which needn't agree with it. This cell was quenched with the gradient, and the glasses in the method's own check against measurements with the direct forces. The optical permittivity is from r²SCAN in VASP.", "check_against_measurements": {"summary": "Barriers for holes were compared with 18 photoemission values from three groups, mostly of simple oxides on GaN. A change of insulator within one group's values was 0.63 eV off, against 1.03 eV for predicting no change, but among the metal oxides alone it was hardly better than predicting no change. Barriers for electrons failed the same check (1.6 eV off, no better than no change), and oxynitrides, the interface's own dipole and the other properties are unchecked.", "properties": {"barrier for holes": {"bar": "missed, with an error in a change of 0.63 eV, where 0.5 was allowed and predicting no change gives 1.03", "least_change_taken_as_resolved": "0.65 eV"}}, "failed": {"barrier for electrons": "an error in a change of 1.63 eV, against a bar of 0.50 and 1.60 for predicting no change"}}, "known_limit": "Against 12 measured cases on GaN and SiC, ten of this method's conduction edges were within about 0.8 eV, as often high as low. MgO's was about 3 eV too low, and that of an oxide of Al and Ti 1.5 eV too high. So a change in the barrier for electrons between insulators was no better than predicting none.", "caveats": ["By our own rule, a cell is partly crystallised if its cations' strongest Bragg peak is over half a perfect crystal's. Glassy ones have 0.15 to 0.4 of it, and some lie between.", "The hybrid's gaps of these glasses can miss those of real films by about 2 eV either way. Silica's is 9.9 eV against a measured 8.9 (Afanas'ev and Stesmans, 2000), and MgO's barriers on GaN are 2.3 eV for holes and 0.1 for electrons, against a measured 1.2 and 2.8 (Supardan and colleagues, 2019)."], "quench_ps": 14.7, "partly_crystallised": false, "density_g_cm3": 4.033, "optical_permittivity_zz": 4.11, "gap_ev": {"r2scan": 3.122, "hse06": 4.293, "dielectric_dependent_pbe0": 4.99, "dielectric_dependent_pbe0_with_vibrations": 4.82}, "cations": {"Sn": {"anions_around": 5.273, "median_bond_angstrom": 2.032}, "Ti": {"anions_around": 5.16, "median_bond_angstrom": 1.896}}, "largest_force_left_ev_angstrom": 0.058, "structure_from_learned_potential": {"lattice_angstrom": [[11.498, 0.0, 0.0], [0.0, 11.498, 0.0], [0.0, 0.0, 11.498]], "sites_fractional": [["Ti", 0.2167, 0.9396, 0.9284], ["Sn", 0.6948, 0.5516, 0.0445], ["Ti", 0.1038, 0.4314, 0.4516], ["O", 0.0511, 0.4419, 0.1041], ["Sn", 0.9219, 0.5312, 0.2056], ["O", 0.5369, 0.5199, 0.0032], ["Sn", 0.408, 0.8075, 0.7828], ["O", 0.6149, 0.0493, 0.4306], ["O", 0.951, 0.9529, 0.1412], ["O", 0.2293, 0.5329, 0.4995], ["O", 0.8737, 0.7061, 0.7374], ["Ti", 0.5801, 0.8365, 0.0115], ["O", 0.9345, 0.2392, 0.0001], ["O", 0.7251, 0.8584, 0.5684], ["O", 0.333, 0.1322, 0.4675], ["O", 0.3447, 0.1679, 0.1963], ["O", 0.9954, 0.5157, 0.5808], ["O", 0.7324, 0.592, 0.8681], ["Sn", 0.6885, 0.0239, 0.2544], ["Ti", 0.0737, 0.2857, 0.0634], ["Sn", 0.6842, 0.7355, 0.7646], ["Ti", 0.5762, 0.9155, 0.5515], ["O", 0.5367, 0.7402, 0.8824], ["O", 0.4799, 0.2893, 0.3866], ["Ti", 0.7393, 0.4233, 0.8176], ["O", 0.3089, 0.5801, 0.0151], ["O", 0.1278, 0.6531, 0.1197], ["Sn", 0.9703, 0.3724, 0.6884], ["Ti", 0.9867, 0.0688, 0.2493], ["O", 0.1559, 0.0543, 0.5883], ["O", 0.0216, 0.294, 0.5293], ["O", 0.286, 0.7756, 0.4554], ["O", 0.3647, 0.6839, 0.6738], ["O", 0.1364, 0.3795, 0.7489], ["O", 0.7397, 0.6529, 0.4082], ["Ti", 0.9858, 0.1231, 0.877], ["O", 0.1251, 0.0065, 0.3035], ["Ti", 0.7168, 0.7226, 0.2638], ["O", 0.3177, 0.2002, 0.7275], ["Ti", 0.229, 0.2973, 0.8353], ["Ti", 0.8527, 0.9038, 0.4843], ["O", 0.9401, 0.7742, 0.4922], ["O", 0.4103, 0.4037, 0.1921], ["O", 0.9278, 0.0608, 0.4034], ["O", 0.0667, 0.1953, 0.1906], ["Ti", 0.8252, 0.9164, 0.9911], ["Ti", 0.4641, 0.3293, 0.7107], ["O", 0.6765, 0.7215, 0.0882], ["O", 0.5596, 0.8598, 0.7049], ["O", 0.2214, 0.3757, 0.9967], ["O", 0.7413, 0.3773, 0.9753], ["Ti", 0.7852, 0.2764, 0.1151], ["O", 0.4534, 0.0157, 0.5863], ["O", 0.5084, 0.7916, 0.4872], ["O", 0.4424, 0.8069, 0.0837], ["O", 0.5286, 0.9902, 0.9749], ["O", 0.7998, 0.3389, 0.6992], ["O", 0.6417, 0.6144, 0.6495], ["O", 0.4004, 0.402, 0.5875], ["O", 0.3868, 0.9306, 0.3044], ["O", 0.3192, 0.699, 0.2353], ["Ti", 0.4902, 0.2741, 0.2204], ["O", 0.7678, 0.888, 0.3306], ["O", 0.373, 0.3793, 0.8431], ["Ti", 0.3029, 0.7339, 0.0822], ["Ti", 0.1508, 0.538, 0.0134], ["Ti", 0.4029, 0.7813, 0.3384], ["O", 0.4585, 0.5587, 0.4181], ["O", 0.9344, 0.7902, 0.9732], ["O", 0.7069, 0.932, 0.1016], ["O", 0.2893, 0.792, 0.9092], ["O", 0.1296, 0.2027, 0.925], ["O", 0.4668, 0.2478, 0.0273], ["Sn", 0.0005, 0.1202, 0.5612], ["Ti", 0.5002, 0.1539, 0.486], ["Ti", 0.92, 0.6239, 0.8875], ["O", 0.5435, 0.0962, 0.1981], ["O", 0.5657, 0.7459, 0.2877], ["O", 0.87, 0.3626, 0.2007], ["O", 0.3052, 0.9519, 0.7578], ["O", 0.0779, 0.6052, 0.8923], ["O", 0.8782, 0.5726, 0.0337], ["O", 0.726, 0.8516, 0.8884], ["O", 0.1822, 0.8638, 0.0788], ["O", 0.8161, 0.132, 0.2026], ["O", 0.0236, 0.4955, 0.3417], ["Ti", 0.301, 0.0659, 0.6401], ["Sn", 0.0247, 0.7942, 0.1238], ["Sn", 0.2819, 0.0656, 0.3153], ["Ti", 0.9708, 0.6753, 0.6105], ["O", 0.5415, 0.2191, 0.6174], ["O", 0.1152, 0.7181, 0.6429], ["O", 0.0763, 0.991, 0.8768], ["O", 0.7414, 0.5539, 0.2147], ["O", 0.8513, 0.0492, 0.9157], ["O", 0.916, 0.7089, 0.2301], ["Ti", 0.2506, 0.6783, 0.5679], ["Sn", 0.5932, 0.6368, 0.4895], ["O", 0.9117, 0.476, 0.8194], ["O", 0.5884, 0.3974, 0.7687], ["Sn", 0.4033, 0.4211, 0.0163], ["O", 0.983, 0.1893, 0.7309], ["Ti", 0.3666, 0.4263, 0.438], ["Ti", 0.4438, 0.0945, 0.0568], ["O", 0.2288, 0.354, 0.3892], ["O", 0.9008, 0.9907, 0.6081], ["O", 0.3023, 0.0501, 0.9908], ["O", 0.6426, 0.3027, 0.1819]]}, "structure_after_r2scan": {"lattice_angstrom": [[11.566, 0.145, 0.081], [0.145, 11.472, -0.07], [0.081, -0.07, 11.343]], "sites_fractional": [["Ti", 0.2178, 0.9385, 0.9278], ["Sn", 0.6902, 0.5469, 0.044], ["Ti", 0.1061, 0.4288, 0.4462], ["O", 0.0475, 0.4446, 0.1033], ["Sn", 0.9151, 0.5314, 0.2066], ["O", 0.5339, 0.5152, 0.0043], ["Sn", 0.408, 0.7987, 0.7821], ["O", 0.6158, 0.0468, 0.4326], ["O", 0.9533, 0.9557, 0.1473], ["O", 0.2312, 0.5331, 0.4867], ["O", 0.8757, 0.703, 0.7369], ["Ti", 0.5766, 0.8354, 0.014], ["O", 0.9338, 0.2383, 0.0018], ["O", 0.7284, 0.8605, 0.5788], ["O", 0.3338, 0.1371, 0.4742], ["O", 0.3434, 0.1695, 0.1971], ["O", 0.0026, 0.5151, 0.5802], ["O", 0.732, 0.5918, 0.8658], ["Sn", 0.6906, 0.0254, 0.2573], ["Ti", 0.0714, 0.2866, 0.0653], ["Sn", 0.687, 0.7358, 0.761], ["Ti", 0.577, 0.9132, 0.5524], ["O", 0.5386, 0.7382, 0.883], ["O", 0.483, 0.2855, 0.3869], ["Ti", 0.7385, 0.4258, 0.8102], ["O", 0.3079, 0.5781, 0.0169], ["O", 0.1299, 0.656, 0.124], ["Sn", 0.9731, 0.3714, 0.6842], ["Ti", 0.9834, 0.0744, 0.2536], ["O", 0.1581, 0.0526, 0.5874], ["O", 0.027, 0.2913, 0.5247], ["O", 0.2905, 0.7784, 0.4575], ["O", 0.3695, 0.6748, 0.67], ["O", 0.1372, 0.3766, 0.7467], ["O", 0.7344, 0.6619, 0.4058], ["Ti", 0.9847, 0.1229, 0.8777], ["O", 0.121, 0.0182, 0.3187], ["Ti", 0.7171, 0.7312, 0.2596], ["O", 0.317, 0.1965, 0.7295], ["Ti", 0.2293, 0.2964, 0.8361], ["Ti", 0.8538, 0.9012, 0.4885], ["O", 0.9399, 0.7678, 0.4886], ["O", 0.4067, 0.403, 0.199], ["O", 0.9183, 0.0673, 0.4079], ["O", 0.0653, 0.1984, 0.1943], ["Ti", 0.8231, 0.9153, 0.9883], ["Ti", 0.4655, 0.3336, 0.7096], ["O", 0.6744, 0.7184, 0.0839], ["O", 0.5563, 0.855, 0.705], ["O", 0.2219, 0.3737, 0.0016], ["O", 0.7415, 0.3754, 0.9691], ["Ti", 0.7857, 0.2761, 0.1116], ["O", 0.4543, 0.0142, 0.5875], ["O", 0.5107, 0.7894, 0.4865], ["O", 0.4369, 0.814, 0.082], ["O", 0.5322, 0.9916, 0.9772], ["O", 0.8016, 0.3462, 0.6858], ["O", 0.6472, 0.6113, 0.6475], ["O", 0.3974, 0.3995, 0.583], ["O", 0.3793, 0.9396, 0.3058], ["O", 0.3256, 0.7009, 0.2368], ["Ti", 0.4944, 0.2725, 0.2199], ["O", 0.7725, 0.8909, 0.3343], ["O", 0.3727, 0.3776, 0.8449], ["Ti", 0.3007, 0.7342, 0.0837], ["Ti", 0.1507, 0.5377, 0.0156], ["Ti", 0.4065, 0.7909, 0.3362], ["O", 0.4637, 0.5532, 0.4135], ["O", 0.9332, 0.7892, 0.9742], ["O", 0.7092, 0.9261, 0.1071], ["O", 0.2878, 0.7859, 0.9085], ["O", 0.127, 0.2045, 0.9235], ["O", 0.4664, 0.2455, 0.0282], ["Sn", 0.0026, 0.1175, 0.5598], ["Ti", 0.4996, 0.1538, 0.489], ["Ti", 0.9184, 0.6204, 0.8877], ["O", 0.5451, 0.0984, 0.2015], ["O", 0.5674, 0.7685, 0.28], ["O", 0.8665, 0.3627, 0.1999], ["O", 0.3057, 0.9462, 0.7597], ["O", 0.076, 0.6019, 0.8946], ["O", 0.8725, 0.5697, 0.0331], ["O", 0.725, 0.8535, 0.8851], ["O", 0.1804, 0.8644, 0.0807], ["O", 0.8139, 0.1337, 0.203], ["O", 0.0222, 0.4941, 0.3386], ["Ti", 0.3011, 0.0632, 0.6422], ["Sn", 0.0233, 0.7957, 0.1249], ["Sn", 0.2754, 0.0784, 0.3212], ["Ti", 0.9775, 0.6751, 0.6101], ["O", 0.5439, 0.2161, 0.6226], ["O", 0.1199, 0.7191, 0.642], ["O", 0.0768, 0.9907, 0.8792], ["O", 0.737, 0.5568, 0.2166], ["O", 0.851, 0.0509, 0.9193], ["O", 0.9113, 0.7099, 0.227], ["Ti", 0.2546, 0.6759, 0.5641], ["Sn", 0.5918, 0.6306, 0.4889], ["O", 0.9122, 0.4714, 0.8195], ["O", 0.5874, 0.405, 0.7622], ["Sn", 0.4014, 0.4193, 0.0207], ["O", 0.9793, 0.1896, 0.7295], ["Ti", 0.366, 0.425, 0.4307], ["Ti", 0.4404, 0.0932, 0.0587], ["O", 0.2311, 0.347, 0.3846], ["O", 0.9141, 0.9826, 0.6106], ["O", 0.3015, 0.0496, 0.9899], ["O", 0.6418, 0.3073, 0.1774]]}, "run_times": ["r²SCAN and HSE06 on the channel's crystal in our DFT code (8 atoms): 8 s on 16 vCPUs (Intel Xeon).", "melt and quench of the insulator on the channel with PET-MAD, 10 runs (279 atoms): 674 to 2,128 s each on 16 vCPUs (AMD EPYC, Intel Xeon).", "r²SCAN relaxation of the stack in our DFT code, 10 runs (375 atoms): 202 to 1,259 s each on 16 vCPUs (AMD EPYC, Intel Xeon).", "melt, quench and vibrations of the glass with PET-MAD, on its energy's gradient, 6 runs (108 atoms): 3,060 to 3,246 s each on 4 vCPUs (AMD EPYC).", "r²SCAN relaxation of the glass in our DFT code, 6 runs (108 atoms): 138 to 627 s each on 16 vCPUs (AMD EPYC, Intel Xeon).", "levels of the glass in our DFT code, once with HSE06 and twice with dielectric-dependent PBE0, 6 runs (108 atoms): 368 to 772 s each on 16 vCPUs (AMD EPYC, Intel Xeon)."]}